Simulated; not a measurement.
{"step": "N2H4* → 2 NH2*", "covered_by": "acac*, 3 in the cell, or 1.9 a nm²", "abbreviations": {"acac": "acetylacetonate, C5H7O2"}, "face": "Ir(111)", "about": "Part of a network of reactions for the thermal atomic layer deposition of Ir on itself. The slab was cut from the crystal at rev-vdW-DF2's lattice (a = 3.859 Å), and is 11.1 Å thick, with its lowest 67% of atoms held. In rev-vdW-DF2's tests of this slab with Cl, CO and an adatom, a finer k-mesh than the energies' moved an energy of adsorption by up to 0.02 eV (1.0%), a wider cell (where the site was the same) by 0.05 eV (2.3%), and more held layers by 0.06 eV (2.9%), where the percentages are of those energies' mean size.", "method": "Plane-wave PAW DFT in our DFT code. rev-vdW-DF2 made the structures and vibrations, from starts that learned potentials proposed, and r²SCAN+rVV10, optB88-vdW and RPBE are single points on those structures. optB88-vdW is close kin to rev-vdW-DF2, so their agreement shows little. RPBE has no dispersion, so it binds large fragments too weakly, to the slab and to each other. A star marks what is adsorbed. Energies are electronic, with no zero-point energy unless they say so. PET-MAD ran with D3 dispersion. The slab is Ir150, with its lowest 100 atoms held, in a cell of 1.61 nm² by 30 Å, with a dipole correction. Its k-mesh is 2×2 shifted for structures and 3×3 shifted for energies, which are extrapolated from a Gaussian smearing of 0.2 eV. Each energy had a search for lower electronic states. rev-vdW-DF2's also tested for a magnet, and the other methods have spin only where it found one. In a bond or a structure the slab's atoms are marked (s) and the layer's (l), and z is from the slab's highest atom under the layer alone. Atoms count as bonded within 1.22 times the sum of their covalent radii plus 0.1 Å, and hollows of different stacking aren't told apart. Wavenumbers are with the slab held still, so by the reduced mass the stretch of a bond to one of its atoms is too low, by up to about half where that atom is much the lighter. The layer is held still too, so the stretch of a heavy atom's bond to one of its light atoms can be several times too low. The layer's copies are spectators, and whatever the equation names is added to them. Every structure has that same count, which stay whole on the slab but are arranged anew, and its energy is taken against the layer alone, as its own search arranged it, which needn't be the lowest way. What is added can squeeze the spectators into the rest of a small cell, which can cost more than on a wide face at this coverage. Only a metal atom that is added, bare or in a complex, may bond to spectators, and not if one of its ligands is their like. Any other bond to one counts as another species, and so as another step. Whether such a layer would form, or last at a process's temperature, isn't tested here. Each reactant and product is at its lowest found, in a cell of its own with the whole layer.", "the_layer_alone_in_rev-vdW-DF2": {"copies_by_their_bonds": {"C to 1 Ir (×2); O to 1 Ir (×2)": 3}}, "search": "The learned potential PET-MAD began 18 scans and 40 guesses with the bonds half made, tried tops in 64 further arrangements of the spectators, and refined the lowest. DFT tried 2 of its lowest paths, and a lower one may exist. Moves between sites, of the spectators too, are taken to be faster than the step.", "known_errors": ["Against 15 barriers of small molecules on Ru, Rh, Ir and NiAl, derived from measurements (three are those of functionals that match molecular beams, one of them RPBE), the mean absolute error was 0.41 eV (46% of the mean size) in rev-vdW-DF2, 0.50 (55%) in r²SCAN+rVV10, 0.35 (39%) in optB88-vdW and 0.16 (18%) in RPBE. On average rev-vdW-DF2 put the 7 from the gas 0.56 eV (77%) too low, the 5 splittings on the surface 0.29 eV (31%) too low and the 3 recombinations 0.28 eV (22%) too high. In rev-vdW-DF2, 29 differences between them of over 0.2 eV (0.87 on average) were 58% off, and 86% had the right sign. So rev-vdW-DF2 missed our pass mark (0.2 eV and 25%, with differences under 50% off and 85% right in sign). RPBE met it. Trends between faces are barely tested. No measured case had a halogen, a precursor or a large ligand, or was on Mo or a silicide.", "That check is of clean faces. Among spectators only two values were checked, water's binding among O on Ru and CO's barrier to burning among O on Rh (with 0.44 of a layer, against the measured 0.5), and the mean absolute error was 0.18 eV (20% of the mean size) in rev-vdW-DF2, 0.33 (37%) in r²SCAN+rVV10, 0.18 (21%) in optB88-vdW and 0.27 (30%) in RPBE. These are too few for a pass.", "A lower arrangement may exist. A fragment that is no step's reactant has seldom had such a start.", "Of 161 random states and tops on covered faces, a search twice as long from another seed found one lower by over 0.1 eV for 29 (18%), by 1.12 eV at most, and only a higher one for 25. It found one for 1 of the 2 that had none.", "In 14 random cases with no spin in the narrower cells, VASP's r²SCAN+rVV10 gave the saddles' heights over their two ends within 0.008 eV of this program's on average (1.0% of their mean size), and 0.04 eV at worst."], "outcome": "The top is a saddle that was converged on DFT's forces, with a negative curvature along its mode. DFT relaxations from its two sides gave the structures before and after it. Those could stop at 0.05 eV/Å, so either may be a shelf and no true minimum.", "top_above_the_reactants_eV": {"covered": {"rev-vdW-DF2": 0.18, "r²SCAN+rVV10": 0.26, "optB88-vdW": 0.18, "RPBE": 0.32, "range": "0.14 eV, 60% of their mean size (0.08 eV without RPBE)"}, "clean": {"rev-vdW-DF2": 0.23, "r²SCAN+rVV10": 0.32, "optB88-vdW": 0.18, "RPBE": 0.2}}, "top_above_the_free_molecule_eV": {"covered": {"rev-vdW-DF2": -1.41, "r²SCAN+rVV10": -1.55, "optB88-vdW": -1.43, "RPBE": -0.44, "range": "1.11 eV, 92% of their mean size (0.14 eV without RPBE)", "signs": "agree"}, "clean": {"rev-vdW-DF2": -1.5, "r²SCAN+rVV10": -1.67, "optB88-vdW": -1.46, "RPBE": -0.54}}, "top_above_the_products_eV": {"covered": {"rev-vdW-DF2": 1.17, "r²SCAN+rVV10": 1.33, "optB88-vdW": 1.15, "RPBE": 1.23, "range": "0.18 eV, 15% of their mean size (0.18 eV without RPBE)"}, "clean": {"rev-vdW-DF2": 1.4, "r²SCAN+rVV10": 1.59, "optB88-vdW": 1.36, "RPBE": 1.32}}, "reaction_energy_eV": {"covered": {"rev-vdW-DF2": -0.99, "r²SCAN+rVV10": -1.07, "optB88-vdW": -0.97, "RPBE": -0.92, "range": "0.15 eV, 15% of their mean size (0.10 eV without RPBE)", "signs": "agree"}, "clean": {"rev-vdW-DF2": -1.17, "r²SCAN+rVV10": -1.27, "optB88-vdW": -1.18, "RPBE": -1.12}}, "rise_of_the_top_from_the_clean_face_eV": {"rev-vdW-DF2": 0.08, "r²SCAN+rVV10": 0.12, "optB88-vdW": 0.04, "RPBE": 0.1, "range": "0.08 eV, of values near zero (0.08 eV without RPBE)", "signs": "agree"}, "rates": {"about": "By transition-state theory, at kT/h over the highest in free energy of the top and the two sides, with no tunnelling, diffusion or count of equivalent paths. Where two fragments meet, a constant is per site, and is to be multiplied by both coverages. The adsorbate's atoms vibrate harmonically on a rigid slab, with imaginary modes and those under 50 cm⁻¹ raised to that, which understates the entropy of what is loosely bound. They leave out the layer's own vibrations and the entropy of its arrangements.", "°C": [200, 300, 400], "forward": {"rev-vdW-DF2_zero_point_change_to_the_top_eV": -0.09, "rev-vdW-DF2_prefactor_over_the_top_at_300_°C_per_s": "8.7e+11", "log10_rate_constant_per_s": {"rev-vdW-DF2": [10.9, 11.1, 11.3], "r²SCAN+rVV10": [10.1, 10.4, 10.7], "optB88-vdW": [11.0, 11.2, 11.3], "RPBE": [9.5, 9.9, 10.3], "range": [1.5, 1.3, 1.0], "range_without_RPBE": [0.9, 0.8, 0.6]}}, "backward": {"rev-vdW-DF2_zero_point_change_to_the_top_eV": -0.02, "rev-vdW-DF2_prefactor_over_the_top_at_300_°C_per_s": "9.7e+12", "log10_rate_constant_per_s": {"rev-vdW-DF2": [0.7, 2.9, 4.4], "r²SCAN+rVV10": [-0.9, 1.5, 3.3], "optB88-vdW": [0.9, 3.1, 4.6], "RPBE": [0.1, 2.3, 3.9], "range": [1.8, 1.6, 1.3], "range_without_RPBE": [1.8, 1.6, 1.3]}}, "from_the_gas": {"about": "Of an ideal gas that is trapped at every collision, and then either leaves or takes this step, on 15 sites a nm². It assumes a free way to where the path begins, which may be a ready hole in the layer, so the real chance may be orders of magnitude lower.", "collisions_per_site_and_s_at_10_Pa": [14000.0, 13000.0, 12000.0], "log10_chance_per_collision_if_the_way_in_is_free": {"rev-vdW-DF2": [0.0, 0.0, 0.0], "r²SCAN+rVV10": [0.0, 0.0, 0.0], "optB88-vdW": [0.0, 0.0, 0.0], "RPBE": [-0.3, -0.9, -1.3], "range": [0.3, 0.9, 1.3], "range_without_RPBE": [0.0, 0.0, 0.0]}}}, "in_rev-vdW-DF2": {"apart": {"N2H4*": "N to 1 Ir", "NH2*": "N to 2 Ir"}, "along_the_path": {"before": {"eV_against_the_top_on_the_structures_mesh": -0.26, "parting_N1–N4_Å": 1.48, "bonded": "N to 1 Ir (×2)"}, "top": {"eV_against_the_top_on_the_structures_mesh": 0.0, "parting_N1–N4_Å": 1.89, "bonded": "N to 1 Ir (×2)"}, "after": {"eV_against_the_top_on_the_structures_mesh": -0.98, "parting_N1–N4_Å": 2.63, "bonded": "N to 1 Ir; N to 2 Ir"}}, "at_the_top": {"bonds_to_the_slab_Å": {"N1–Ir(s)": [2.0], "N4–Ir(s)": [2.02]}, "own_bonds_Å": {"N1–H2": 1.04, "N1–H3": 1.03, "N4–H5": 1.03, "N4–H6": 1.03}, "bader_charge_e": 0.05, "bader_charges_e": {"N1": -0.76, "H2": 0.44, "H3": 0.38, "N4": -0.76, "H5": 0.38, "H6": 0.38}, "work_function_eV": {"the_layer_alone": 4.07, "with_it": 3.66}, "wavenumbers_cm-1": "316i 153 209 251 480 519 606 698 845 861 888 978 1430 1452 3176 3291 3383 3416", "to_the_nearest_spectators_Å": ["H2–O(l) 2.01", "H3–H(l) 2.66", "N1–O(l) 3.64"], "structure_Å": "N1 0.00 0.00 1.95; H2 0.66 0.68 2.36; H3 -0.82 -0.16 2.54; N4 0.90 -1.66 1.99; H5 1.77 -1.44 2.49; H6 0.28 -2.26 2.54; Ir(s) -0.29 0.25 -0.02; Ir(s) 1.06 -2.09 0.02; O(l) 1.62 2.39 1.88; H(l) -3.20 -1.29 2.92; O(l) -1.76 3.19 1.87"}}, "notes": ["Some of the clean face's values are from a cell of another width."], "doubts": ["The barrier to getting through the layer from the gas has no estimate here, and may be what limits this step."], "run_times": ["a search for a fragment's layers with the learned potential PET-MAD (276 atoms): 7,503 s on 16 vCPUs (AMD EPYC).", "anneals by molecular dynamics, and relaxations with a learned potential, and not DFT (192 atoms): 112 s on one shared H100.", "relaxations with a learned potential, and not DFT (192 atoms): 3 s on one shared H100.", "rev-vdW-DF2 relaxation of a slab in our DFT code, 4 runs (192 atoms): 478 to 902 s each on 16 vCPUs (AMD EPYC).", "a run of our DFT code that needed more memory, 3 runs (192 to 198 atoms): 279 to 903 s each on 16 vCPUs (AMD EPYC, Intel Xeon).", "rev-vdW-DF2 single point on a slab in our DFT code, with a search for lower electronic states, 3 runs (192 to 198 atoms): 755 to 1,652 s each on 32 vCPUs (AMD EPYC, Intel Xeon).", "a search for a fragment's poses with the learned potential PET-MAD (156 atoms): 227 s on 16 vCPUs (AMD EPYC).", "a search for a step's saddles with the learned potential PET-MAD, 2 runs (156 to 198 atoms): 2,042 to 2,919 s each on 16 vCPUs (Intel Xeon).", "a search for a fragment's poses among spectators with the learned potential PET-MAD (198 atoms): 784 s on 16 vCPUs (AMD EPYC).", "rev-vdW-DF2 search for a saddle and its ends in our DFT code, with the learned potential PET-MAD choosing the steps (198 atoms): 4,601 s on 16 vCPUs (Intel Xeon).", "r²SCAN+rVV10 single point on a slab in our DFT code, with a search for lower electronic states, 2 runs (192 to 198 atoms): 957 to 1,221 s each on 16 vCPUs (AMD EPYC, Intel Xeon).", "optB88-vdW single point on a slab in our DFT code, with a search for lower electronic states, 2 runs (192 to 198 atoms): 366 to 368 s each on 16 vCPUs (AMD EPYC).", "RPBE single point on a slab in our DFT code, with a search for lower electronic states, 2 runs (192 to 198 atoms): 237 to 283 s each on 16 vCPUs (AMD EPYC, Intel Xeon).", "rev-vdW-DF2 single point on a slab in our DFT code, with a search for lower electronic states (192 atoms): 160 s on 16 vCPUs (AMD EPYC).", "rev-vdW-DF2 force constants of an adsorbate by finite differences in our DFT code (198 atoms): 7,545 s on 16 vCPUs (Intel Xeon)."]}